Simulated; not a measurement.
{"formula": "Ba3Sn2As4", "space_group": "P2_1/c", "property": "electric field gradients and quadrupole couplings", "method": {"name": "r²SCAN+rVV10", "program": "dft", "known_error": "In our tests on 74 crystals, 83 quadrupole couplings of various elements lay typically 10% from the measured ones, and within 25% four times in five, though small ones can be far off."}, "notes": ["The gradients are for atoms at rest. Vzz is the tensor's principal value of largest size. A coupling is the size of eQVzz/h, for the isotope's tabulated quadrupole moment Q (Stone, IAEA, INDC(NDS)-0833, 2021). A site's number counts its element's sites in the structure's order.", "Spin–orbit coupling is left out, which can move the gradients at and beside Sn. In our tests it moved some heavy elements' by next to nothing, and Bi's in Bi₂Se₃ by over half."], "caution": "The crystal's structure or ground state is in some doubt; see the notes after the results.", "structure": {"cell": {"a": 8.075, "b": 19.899, "c": 7.948, "beta": 112.35}, "sites": [["Ba", "4e", 0.2116, 0.1827, 0.0083], ["Ba", "4e", 0.2588, 0.0646, 0.5122], ["Ba", "4e", 0.2623, 0.5604, 0.5068], ["Sn", "4e", 0.2097, 0.6231, 0.0239], ["Sn", "4e", 0.3154, 0.7416, 0.8996], ["As", "4e", 0.0004, 0.5539, 0.7496], ["As", "4e", 0.0357, 0.6827, 0.2153], ["As", "4e", 0.4881, 0.1999, 0.7852], ["As", "4e", 0.4978, 0.5645, 0.246]], "relaxed_in": "r²SCAN+rVV10", "starting_structure": "a measured one from the Crystallography Open Database"}, "values": {"sites": {"Ba1": {"Vzz_1e21_V_per_m2": 7.99, "asymmetry": 0.58, "isotope": "137Ba", "quadrupole_coupling_size_MHz": 45.6, "highest_NQR_line_MHz": 24.0}, "Ba2": {"Vzz_1e21_V_per_m2": -7.17, "asymmetry": 0.26, "isotope": "137Ba", "quadrupole_coupling_size_MHz": 40.9, "highest_NQR_line_MHz": 20.7}, "Ba3": {"Vzz_1e21_V_per_m2": -6.72, "asymmetry": 0.43, "isotope": "137Ba", "quadrupole_coupling_size_MHz": 38.4, "highest_NQR_line_MHz": 19.8}, "Sn1": {"Vzz_1e21_V_per_m2": 8.71, "asymmetry": 0.17}, "Sn2": {"Vzz_1e21_V_per_m2": -7.54, "asymmetry": 0.2}, "As1": {"Vzz_1e21_V_per_m2": 22.8, "asymmetry": 0.03, "Vzz_axis": "towards a neighbouring Sn", "isotope": "75As", "quadrupole_coupling_size_MHz": 171, "highest_NQR_line_MHz": 85.7}, "As2": {"Vzz_1e21_V_per_m2": -21.3, "asymmetry": 0.27, "Vzz_axis": "at 88° to its shortest bond (to Sn)", "isotope": "75As", "quadrupole_coupling_size_MHz": 160, "highest_NQR_line_MHz": 80.9}, "As3": {"Vzz_1e21_V_per_m2": -22.3, "asymmetry": 0.35, "Vzz_axis": "at 85° to its shortest bond (to Sn)", "isotope": "75As", "quadrupole_coupling_size_MHz": 168, "highest_NQR_line_MHz": 85.7}, "As4": {"Vzz_1e21_V_per_m2": 22.7, "asymmetry": 0.1, "Vzz_axis": "towards a neighbouring Sn", "isotope": "75As", "quadrupole_coupling_size_MHz": 171, "highest_NQR_line_MHz": 85.4}}}, "ground_state": {"method": "r²SCAN+rVV10", "program": "dft", "energy_above_hull_meV_per_atom": 0, "magnetic_order": "none"}, "notes_on_the_results": {"notes": ["By Löwdin's projections, As1's p orbital along the axis of Vzz holds 1.06 electrons, and the two across it 1.44 each on average; As3's p orbital along the axis of Vzz holds 1.52 electrons, and the two across it 1.15 each on average; As4's p orbital along the axis of Vzz holds 1.07 electrons, and the two across it 1.44 each on average. These counts move charge from anions to cations, so they compare only between sites with like neighbours, and to about 0.03 electron. In our tests such counts followed large changes of a gradient, but not always those of about 10%.", "The remaining notes are on the crystal's structure and ground state.", "Learned potentials relaxed some other structures of this formula and put them higher, and DFT didn't calculate them, so one may still be lower.", "At its size, the gap in r²SCAN+rVV10 is typically 20 to 40% too narrow, by our tests, and can be under half the real one."]}, "run_times": {"this_property": ["r²SCAN+rVV10 single point with electric field gradients (36 atoms, 48 k-points): 82 s on 16 vCPUs (AMD EPYC).", "r²SCAN+rVV10 single point (36 atoms, 48 k-points): 86 s on 16 vCPUs (AMD EPYC).", "Together these used 45 vCPU-minutes."]}}